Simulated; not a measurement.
{"formula": "La3CuGeSe7", "space_group": "P6_3", "property": "point defect", "of": {"defect": "Gd on La's site"}, "method": {"name": "HSE06 supercell at one k-point, with the atoms held where r²SCAN+rVV10 left them after a search in PBEsol, and corrected for its size, with the 4f electrons of Gd held in the core, as many as Gd³⁺ has", "program": "VASP 6.6.1, with our DFT code for the band gap and the permittivities, and pydefect 0.10.1 for the correction", "known_error": "This sort of defect wasn't checked systematically, but donors' levels deeper than 0.1 eV were 0.3 eV from measured ones on average, and anion vacancies' 0.5 eV; any level at which the 4f shell of Gd gains or loses an electron is missing, and so is any charge that needs one; it binds localised holes less deeply than our study in r²SCAN, by up to 2 eV in the widest gaps."}, "notes": ["Charges from +2 to −2 were calculated, in a supercell of 48 atoms whose images lie 10.7 Å apart. There, at one mean-value k-point, away from Γ, VASP relaxed 15 defect structures with PBEsol, and then, with r²SCAN+rVV10, the best at each charge that the defect held. A relaxation stops, often at its first step in the second functional, once it is predicted to gain under 4 meV more in the first or 8 meV in the second, and that gain is counted. One that runs out of steps may have up to 50 meV left. The size correction (after Kumagai and Oba) uses a static permittivity of 15.0 to 16.9 by axis.", "An electron that might trap itself beside it wasn't sought. Only the nearest neighbours are listed, so longer bonds may be left out.", "The remaining notes are on the crystal's structure and ground state.", "r²SCAN+rVV10 puts Cu's and Ag's filled d levels too high, so such a compound's gap is typically 0.6 to 1.1 eV too narrow, and can close."], "caution": "Some of these results are doubtful; see the notes after them.", "structure": {"cell": {"a": 10.718, "c": 6.154}, "sites": [["La", "6c", 0.1306, 0.3562, 0], ["Cu", "2a", 0, 0, 0.0274], ["Ge", "2b", "1/3", "2/3", 0.4147], ["Se", "2b", "1/3", "2/3", 0.7924], ["Se", "6c", 0.0926, 0.2524, 0.5165], ["Se", "6c", 0.1006, 0.5797, 0.2644]], "relaxed_in": "r²SCAN+rVV10", "starting_structure": "a measured one from the Crystallography Open Database"}, "values": {"host_band_gap_eV": 2.15, "stable_charges": [0], "transition_levels": []}, "ground_state": {"method": "r²SCAN+rVV10", "program": "our DFT code", "energy_above_hull_meV_per_atom": 0, "magnetic_order": "none"}, "notes_on_the_results": {"notes": ["VASP then ran HSE06 on two of the defect's structures and on the perfect cell, with the atoms held. Those are the states that were stable in r²SCAN or might become so, and the hybrid hasn't tested any other charge. The valence-band top is the perfect cell's highest level, moved by r²SCAN's step from its k-point to the true top, and the gap of 2.1 eV is HSE06's by our DFT code.", "The defect is neutral at every Fermi level, with no level found in the gap. No positive state was found to be stable in the gap (though the crossing (+1/0) lies only 0.11 eV inside the valence band). No negative state was found to be stable in the gap.", "Counting from the valence-band top, the study from r²SCAN+rVV10's energies, in the same gap, has (+1/0) at 0.01 eV. That study's energy at a charge of +1 isn't plain r²SCAN's, whose self-interaction tends to spread a carrier. The trapped hole's energy is taken from its orbital, as calculated in the same structure without that carrier.", "At a charge of 0, it has 8 Se at 2.89 to 3.29 Å and 1 Cu at 3.27 Å, where La had 8 Se at 2.98 to 3.32 Å and 1 Cu at 3.35 Å.", "The 4f electrons of Gd are held in the core, so any band edge, level or trapping that they would bring is left out. Much of the conduction-band bottom lies on La, whose 4f levels r²SCAN+rVV10 misplaces, so the defect's levels are less sure than usual."]}, "run_times": {"this_property": ["Our DFT code, r²SCAN single point (24 atoms, 36 k-points): 44 s on 4 vCPUs (AMD EPYC).", "Our DFT code, r²SCAN single point (24 atoms, 96 k-points): 24 s on 16 vCPUs (AMD EPYC).", "Our DFT code, r²SCAN single point with band energies, 2 runs (24 atoms, 36 k-points): 26 s (bands at 18 k-points) and 40 s (bands at 38 k-points) on 16 vCPUs (AMD EPYC).", "Our DFT code, HSE06 single point with band energies (24 atoms, 36 k-points, bands at 4 k-points): 9.7 min on 32 vCPUs (AMD EPYC).", "Our DFT code, r²SCAN single point with band energies (24 atoms, 45 k-points, bands at 4 k-points): 46 s on 4 vCPUs (AMD EPYC).", "Our DFT code, r²SCAN DFPT Γ-point phonons, permittivity and Born charges with their ground state (24 atoms, 45 k-points, further k-points of its own for the field's response): 3.2 min on 16 vCPUs (AMD EPYC).", "pydefect, finite-size charge corrections, 16 runs: 2 to 3 s each on 4 vCPUs (AMD EPYC), summing to 34 s.", "Its runs, timed or not, include those on the perfect crystal, and the semilocal search for the defect's structures."]}}